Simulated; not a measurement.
{"material": "amorphous Ga₀.₇Y₀.₃O₁.₅ on GaN", "family": "amorphous insulators on GaN and silicon carbide", "design": {"channel": "GaN", "host": "Ga", "guest": "Y", "share": 0.3, "nitrogen": 0}, "what": "band alignment of amorphous Ga₀.₇Y₀.₃O₁.₅ on GaN(0001)", "method": "The line-up is the mean of 10 stacks in r²SCAN, and the insulator's edges are the median of 6 vibrating cells in dielectric-dependent PBE0. All were quenched with the learned potential PET-MAD. The channel's edges are HSE06's, with spin–orbit coupling. The code is our DFT code, but for the channel's lattice and spin–orbit shift and the permittivity, which are VASP's. The interfaces are abrupt, with no interlayer. A stack has a gap if r²SCAN gives it over 0.3 eV at its one k-point. The others are averaged in, and the barriers are unsound if they are the majority. The optical permittivity is from r²SCAN in VASP.", "check_against_measurements": {"summary": "Barriers for holes were compared with 18 photoemission values from three groups, mostly of simple oxides on GaN. A change of insulator within one group's values was 0.63 eV off, against 1.03 eV for predicting no change, but among the metal oxides alone it was hardly better than predicting no change. Barriers for electrons failed the same check (1.6 eV off, no better than no change), and oxynitrides, the interface's own dipole and the other properties are unchecked.", "properties": {"barrier for holes": {"bar": "missed, with an error in a change of 0.63 eV, where 0.5 was allowed and predicting no change gives 1.03", "least_change_taken_as_resolved": "0.65 eV"}}, "failed": {"barrier for electrons": "an error in a change of 1.63 eV, against a bar of 0.50 and 1.60 for predicting no change"}}, "known_limit": "Against 12 measured cases on GaN and SiC, ten of this method's conduction edges were within about 0.8 eV, as often high as low. MgO's was about 3 eV too low, and that of an oxide of Al and Ti 1.5 eV too high. So a change in the barrier for electrons between insulators was no better than predicting none.", "caveats": ["By our own rule, a cell is partly crystallised if its cations' strongest Bragg peak is over half a perfect crystal's. Glassy ones have 0.15 to 0.4 of it, and some lie between.", "The hybrid's gaps of these glasses can miss those of real films by about 2 eV either way. Silica's is 9.9 eV against a measured 8.9 (Afanas'ev and Stesmans, 2000), and MgO's barriers on GaN are 2.3 eV for holes and 0.1 for electrons, against a measured 1.2 and 2.8 (Supardan and colleagues, 2019)."], "against_photoemission": "This very pair wasn't compared. In the check's Ga₂O₃ on GaN, the insulator's conduction edge over the channel's valence edge is 0.38 eV below one group's measured value, and the barrier for holes is within 0.1 eV of one group's measured value. This design may miss by another amount.", "percent_of_stacks_with_a_gap": 100.0, "channel_gap_ev": 3.154, "values": {"electron_barrier_ev": 0.842, "hole_barrier_ev": 1.214, "insulator_gap_ev": 5.21, "density_g_cm3": 4.977, "optical_permittivity": 3.458}, "standard_errors_of_sampling": {"electron_barrier_ev": 0.091, "hole_barrier_ev": 0.09, "insulator_gap_ev": 0.056, "density_g_cm3": 0.04, "optical_permittivity": 0.024}, "partly_crystallised_but_counted_with_the_rest": {"stacks": "0 of 10", "cells_of_the_glass": "0 of 6"}, "definitions": "The barrier for holes is the channel's valence edge less the insulator's, and that for electrons is the insulator's conduction edge less the channel's. By our own rule, the glass's valence edge passes over one filled level for every 20 anions, which in oxides usually puts it 0.2 to 0.7 eV under the highest, and with nitrogen can put it further. Its conduction edge passes over up to as many empty levels that are spread over fewer than ten atoms.", "run_times": ["r²SCAN and HSE06 on the channel's crystal in our DFT code (4 atoms): 11 s on 16 vCPUs (Intel Xeon).", "melt, quench and vibrations of the glass with PET-MAD, 6 runs (115 atoms): 2,493 to 2,581 s each on 4 vCPUs (AMD EPYC).", "r²SCAN relaxation of the glass in our DFT code, 6 runs (115 atoms): 159 to 598 s each on 16 vCPUs (AMD EPYC, Intel Xeon).", "levels of the glass in our DFT code, once with HSE06 and twice with dielectric-dependent PBE0, 6 runs (115 atoms): 374 to 650 s each on 16 vCPUs (AMD EPYC).", "melt and quench of the insulator on the channel with PET-MAD, 10 runs (302 atoms): 751 to 1,780 s each on 16 vCPUs (AMD EPYC, Intel Xeon).", "r²SCAN relaxation of the stack in our DFT code, 10 runs (392 atoms): 358 to 1,134 s each on 16 vCPUs (AMD EPYC, Intel Xeon)."]}